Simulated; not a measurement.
{"formula": "Fe14GaGe", "space_group": "Cmmm", "property": "surface energy and work function", "of": {"face": "(1 1 1)", "terminations": ["Fe7Ge, with Fe7Ga at 2.06 Å beneath it as cut", "Fe7Ga, with Fe7Ge at 2.06 Å beneath it as cut"]}, "method": {"name": "r²SCAN on a slab", "program": "dft", "known_error": "In our r²SCAN tests on four faces of Fe and Ni, work functions were 0.25 to 1.0 eV too low, and Fe's mean surface energy matched measurement; other magnets' are untested."}, "notes": ["The slab was started in the crystal's magnetic order, and no other was tried at the face.", "The surface stress is rough: in our test on one face of a metal, it went from 0.8 to 1.9 N/m with the mesh and the thickness.", "The moments are sizes, for each element's outermost atoms, however deep those lie. Each is within a sphere whose radius is about 0.4 of its atom's shortest bond, so a change in that bond at the face changes the value by that alone.", "The slab's two sides differ, so its energy and stress are their means, and any pair of numbers is in the order of the terminations.", "The slab is bare and stoichiometric. A learned potential (PET-OMat) chose its cut and starting positions, from which r²SCAN relaxed it, with its middle held. A reconstruction may have been missed, and no other thickness was tried.", "The remaining notes are on the crystal's structure and ground state.", "r²SCAN puts the magnetic metals Cr, Fe and Co too low in energy beside many of their compounds, so one that has been made can seem unstable, most of all where that element is among its competing phases.", "r²SCAN can give a metal moments that are too large, or that the real one lacks, and can choose the wrong order."], "values": {"mean_surface_energy_J_per_m2": 2.17, "work_function_eV": [4.72, 4.77], "mean_tensile_surface_stress_averaged_over_directions_N_per_m": 2.0, "outer_atoms_move_out_from_slab_middle_A": [{"Fe": -0.05, "Ge": 0.31}, {"Fe": -0.05, "Ga": 0.37}], "moment_within_spheres_of_topmost_atoms_μB": [{"Fe": 2.92}, {"Fe": 2.92}], "their_moment_within_spheres_in_the_crystal_μB": [{"Fe": 2.74}, {"Fe": 2.74}]}, "structure": {"cell": {"a": 5.994, "b": 8.007, "c": 7.979}, "sites": [["Fe", "2a", 0, 0, 0], ["Fe", "2b", 0.5, 0, 0], ["Fe", "4e", 0.25, 0.25, 0], ["Fe", "4f", 0.25, 0.25, 0.5], ["Fe", "8n", 0, 0.2503, 0.2537], ["Fe", "8o", 0.2498, 0, 0.2452], ["Ga", "2c", 0.5, 0, 0.5], ["Ge", "2d", 0, 0, 0.5]], "relaxed_in": "r²SCAN", "starting_structure": "a calculated one from the Alexandria database", "slab": {"atoms": 48, "thickness_A": 12.3, "surface_cell": {"a": 5.0, "b": 9.42, "gamma": 81.4}}}, "ground_state": {"method": "r²SCAN", "program": "dft", "energy_above_hull_meV_per_atom": 28, "magnetic_order": "ferromagnetic"}, "notes_on_the_results": {"notes": ["The cut breaks 38.7 Fe–Fe (2.46 to 2.85 Å), 6.4 Fe–Ga (2.50 to 2.80 Å) and 6.4 Fe–Ge (2.50 to 2.81 Å) bonds per nm², for the two new faces together."]}, "run_times": {"this_property": ["The learned potential PET-OMat, first guess at the structure, which DFT may not use (16 atoms): 8 s on 4 vCPUs (AMD EPYC).", "The learned potential PET-OMat, screening and relaxations of candidate slabs, 3 runs (at most 96 atoms): from 44 s (1 face) to 1.8 min (12 faces) on 16 vCPUs, summing to 3.3 min.", "r²SCAN relaxation in a fixed cell, 4 runs (spin-polarised, cell with vacuum): from 1.8 min (32 atoms, 64 k-points, 5 steps) to 5.9 min (48 atoms, 40 k-points, 6 steps) on 16 vCPUs (AMD EPYC), summing to 16 min.", "r²SCAN single point, 7 runs (spin-polarised): from 46 s (16 atoms, 1,089 k-points) to 5.5 min (48 atoms, 66 k-points, cell with vacuum) on 16 vCPUs, summing to 23 min.", "Together these used 11 vCPU-hours.", "These runs were for 4 cuts of its faces together."]}}